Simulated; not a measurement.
{"formula": "K3IrF8", "space_group": "I4/mmm", "property": "effective masses", "method": {"name": "r²SCAN without spin–orbit coupling or phonons, as the bare bands' conductivity masses, averaged over each edge's carriers at 300 K", "program": "The DFT code and BoltzTraP2 26.3.1"}, "notes": ["A carrier's mass is the harmonic mean over directions.", "The distance to the next band is the least at one k-point, among the states within 0.1 eV of the edge.", "A density-of-states mass gives the effective density of states at 300 K, and can lie under the conductivity mass where a band isn't parabolic.", "Values are capped at 50 mₑ. A heavier mass is only rough, and the interpolation's noise can make it far too light.", "Coordinates of k are in the reciprocal axes of the conventional cell.", "The remaining notes are on the crystal's structure and ground state.", "In our tests on compounds of Rh, Ir, Pd, Pt or Au with oxygen or a halogen, the gap in r²SCAN was typically 30 to 50% narrower than HSE06's, which may itself be too wide."], "caution": "Some of these results are doubtful; see the notes after them.", "structure": {"cell": {"a": 5.787, "c": 11.235}, "sites": [["K", "2a", 0, 0, 0], ["K", "4d", 0, 0.5, 0.25], ["Ir", "2b", 0, 0, 0.5], ["F", "16m", 0.2007, 0.2007, 0.3967]], "relaxed_in": "r²SCAN", "starting_structure": "a calculated one from the Alexandria database"}, "values": {"electron_mass_mₑ": 23, "electron_masses_by_direction_mₑ": {"in the ab plane": 19, "along c": 44}, "electron_density_of_states_mass_mₑ": 34, "effective_density_of_conduction_states_at_300_K_per_cm3": 4.9e+21, "conduction_bottom_at": "zone-boundary point k = (0.5, 0.5, 0)", "distance_to_the_next_conduction_band_eV": 0.0, "hole_mass_mₑ": 35, "hole_masses_by_direction_mₑ": {"in the ab plane": 28, "along c": "over 50"}, "hole_density_of_states_mass_mₑ": 30, "effective_density_of_valence_states_at_300_K_per_cm3": 4.1e+21, "valence_top_at": "zone-boundary point k = (0.5, 0.5, 0.5)", "distance_to_the_next_valence_band_eV": 0.0}, "ground_state": {"method": "r²SCAN", "program": "dft", "energy_above_hull_meV_per_atom": 31, "magnetic_order": "none"}, "notes_on_the_results": {"notes": ["The valence band comes within 0.02 eV of its top at the zone-boundary point k = (0.5, 0.5, 0) too.", "Holes, whose edge lies at the zone-boundary point k = (0.5, 0.5, 0.5): 27.7 mₑ in the ab plane and 70 along c, with a harmonic mean of 34.7. Their band comes within 0.02 eV of that edge at the zone-boundary point k = (0.5, 0.5, 0), where the gap counts as direct. Their density-of-states mass, with all bands and valleys, is 30.0 mₑ. At the edge's own wavevector, the next band lies 0.07 eV lower. Among the states within 0.1 eV of the edge, that vertical distance falls to zero."], "on_the_method": {"known_error": "We have no test on bands as narrow as its electrons' and holes', whose masses depend strongly on the functional, and whose real carriers often hop as small polarons."}}, "run_times": {"this_property": ["r²SCAN single point with band energies, 2 runs (12 atoms, 75 k-points): 9 s (bands at 9 k-points) and 10 s (bands at 30 k-points) on 4 vCPUs (Intel Xeon).", "r²SCAN single point with band energies, 3 runs (12 atoms, 75 k-points): from 11 s (bands at 155 k-points) to 16 s (bands at 320 k-points) on 16 vCPUs (Intel Xeon), summing to 38 s.", "BoltzTraP2, band interpolation and Boltzmann transport (12 atoms, 5 bands, 166 irreducible k-points): 4 s on 4 vCPUs (AMD EPYC).", "Together these used 12 vCPU-minutes."]}}